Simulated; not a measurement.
{"formula": "La5Gd3O12", "space_group": "P1", "property": "surface energy and band edges", "of": {"face": "(0 1 -1)", "terminations": ["LaO2, with LaGdO2 at 0.18 Å and O at 0.30 Å beneath it as cut", "O, with La2GdO3 at 0.30 Å beneath it as cut"]}, "method": {"name": "r²SCAN on a slab, with HSE06 for the band edges that are marked so", "program": "dft", "known_error": "Magnets with a gap are untested, and on ten faces of other crystals ionisation energies were on average 0.8 eV too low in r²SCAN and 0.4 eV off in HSE06, and up to 1.7 and 1.1 too low."}, "notes": ["The slab was started in the crystal's magnetic order, and no other was tried at the face.", "The band edges are the crystal's own, and leave out the face's states in the gap, which either side may hold.", "The moments are sizes, for each element's outermost atoms, however deep those lie. Each is within a sphere whose radius is about 0.4 of its atom's shortest bond, so a change in that bond at the face changes the value by that alone.", "The cut breaks 7.9 La–O (2.37 to 2.49 Å) and 5.7 Gd–O (2.30 to 2.46 Å) bonds per nm², for the two new faces together.", "The slab's two sides differ, so its energy and stress are their means, and any pair of numbers is in the order of the terminations.", "The slab's atoms weren't shaken in DFT, so any distortion that orders the orbitals at the face may have been missed. In our tests with a U on six faces whose ions have a choice of orbitals, shaking lowered two surface energies, by 12 and 23%.", "The slab is bare and stoichiometric. A learned potential (PET-OMat, with Tb for Gd) chose its cut and starting positions, from which r²SCAN relaxed it, with its middle held. A reconstruction may have been missed.", "The remaining notes are on the crystal's structure and ground state.", "The gap in r²SCAN is typically 20 to 30% too narrow, by our tests.", "r²SCAN can choose the wrong magnetic order, or give one to a crystal that really has none."], "caution": "Some of these results are doubtful; see the notes after them.", "structure": {"cell": {"a": 9.636, "b": 9.663, "c": 9.665, "alpha": 109.42, "beta": 109.34, "gamma": 109.43}, "sites": [["La", "1a", 0, 0, 0], ["La", "1a", 0.0011, 0.5035, 0.5103], ["La", "1a", 0.2249, 0.7523, 0.9771], ["La", "1a", 0.2512, 0.47, 0.2298], ["La", "1a", 0.4983, 0.4943, 0.0012], ["La", "1a", 0.5083, 0.0131, 0.5176], ["La", "1a", 0.7235, 0.7509, 0.4815], ["La", "1a", 0.7535, 0.0331, 0.2878], ["La", "1a", 0.7743, 0.25, 0.0316], ["La", "1a", 0.9771, 0.7293, 0.2574], ["Gd", "1a", 0.0337, 0.2824, 0.7562], ["Gd", "1a", 0.253, 0.9751, 0.7284], ["Gd", "1a", 0.2839, 0.2553, 0.5397], ["Gd", "1a", 0.4691, 0.221, 0.2594], ["Gd", "1a", 0.5277, 0.7785, 0.7553], ["Gd", "1a", 0.7481, 0.531, 0.7828], ["O", "1a", 0.0074, 0.7678, 0.036], ["O", "1a", 0.0354, 0.5123, 0.275], ["O", "1a", 0.038, 0.2647, 0.5016], ["O", "1a", 0.2299, 0.2359, 0.2793], ["O", "1a", 0.2362, 0.9858, 0.4755], ["O", "1a", 0.2543, 0.0233, 0.9809], ["O", "1a", 0.2531, 0.2258, 0.7697], ["O", "1a", 0.2676, 0.5336, 0.0121], ["O", "1a", 0.2748, 0.7352, 0.7477], ["O", "1a", 0.4633, 0.7354, 0.4875], ["O", "1a", 0.4729, 0.9697, 0.2443], ["O", "1a", 0.4844, 0.5283, 0.7579], ["O", "1a", 0.5117, 0.4659, 0.2493], ["O", "1a", 0.5194, 0.0343, 0.7762], ["O", "1a", 0.5408, 0.2814, 0.5357], ["O", "1a", 0.7252, 0.2722, 0.267], ["O", "1a", 0.7308, 0.4627, 0.9826], ["O", "1a", 0.7402, 0.767, 0.2363], ["O", "1a", 0.75, 0.9827, 0.0246], ["O", "1a", 0.7629, 0.7518, 0.7376], ["O", "1a", 0.78, 0.0372, 0.5543], ["O", "1a", 0.9544, 0.4812, 0.7371], ["O", "1a", 0.9855, 0.7556, 0.5299], ["O", "1a", 0.9888, 0.2316, 0.9602]], "relaxed_in": "r²SCAN", "starting_structure": "a guess, made by putting other elements into another crystal's structure, and relaxing or resizing it with learned potentials", "slab": {"atoms": 120, "thickness_A": 23.7, "surface_cell": {"a": 9.64, "b": 9.69, "gamma": 109.4}}}, "values": {"mean_surface_energy_J_per_m2": 0.98, "ionisation_energy_eV": [4.48, 4.67], "electron_affinity_eV": [0.52, 0.7], "ionisation_energy_hse06_eV": [5.19, 5.36], "electron_affinity_hse06_eV": [0.1, 0.28], "filled_surface_states_above_valence_top_eV": 0.2, "empty_surface_states_below_conduction_bottom_eV": 0.46, "mean_tensile_surface_stress_averaged_over_directions_N_per_m": 0.3, "outer_atoms_move_out_from_slab_middle_A": [{"O": -0.11, "La": -0.1}, {"O": -0.17}], "moment_within_spheres_of_topmost_atoms_μB": [{"Gd": 6.79}, {"Gd": 6.77}], "their_moment_within_spheres_in_the_crystal_μB": [{"Gd": 6.85}, {"Gd": 6.86}]}, "ground_state": {"method": "r²SCAN", "program": "dft", "energy_above_hull_meV_per_atom": 14, "magnetic_order": "ferrimagnetic", "kind_of_order_is_decided_in_this_method": false}, "notes_on_the_results": {"notes": ["The lowest of the face's empty states lies only 0.98 eV under the lower of the two vacuum levels. If it's on that side, it may reach well outside the face.", "Another cut of this face gives 0.98 J/m², as the mean of its two sides.", "The remaining notes are on the crystal's structure and ground state.", "The magnetic order is undecided, since the lowest states are too close to rank with confidence.", "The gap depends on the order: in r²SCAN and on the same k-points, another state, with opposed spins and no net moment, has a gap that is 0.06 eV wider."]}, "run_times": {"this_property": ["The learned potential PET-OMat, first guess at the structure, which DFT may not use (40 atoms): 11 s on 4 vCPUs (AMD EPYC).", "The learned potential PET-OMat, screening and relaxations of candidate slabs, 5 runs: from 65 s (at most 96 atoms, 1 face) to 6.7 min (at most 200 atoms, 7 faces) on 16 vCPUs, summing to 15 min.", "r²SCAN single point, 29 runs (spin-polarised): from 64 s (40 atoms, 36 k-points) to 13 min (240 atoms, 4 k-points, cell with vacuum) on 16 vCPUs, summing to 1.8 h.", "r²SCAN relaxation in a fixed cell, 12 runs (4 k-points, spin-polarised, cell with vacuum): from 1.7 min (80 atoms, 5 steps) to 5.4 min (120 atoms, 6 steps) on 16 vCPUs, summing to 40 min.", "r²SCAN single point with band energies, 8 runs (spin-polarised): from 23 s (40 atoms, 8 k-points, bands at 1 k-point) to 12 min (120 atoms, 9 k-points, bands at 14 k-points, cell with vacuum) on 16 vCPUs (AMD EPYC), summing to 67 min.", "HSE06 single point with band energies (40 atoms, 8 k-points, bands at 3 k-points, spin-polarised): 97 s on 32 vCPUs (AMD EPYC).", "HSE06 single point, 6 runs (80 atoms, 4 k-points, spin-polarised, cell with vacuum): 6.3 to 9.6 min each on 16 vCPUs, summing to 48 min.", "Together these used 75 vCPU-hours.", "These runs were for 7 cuts of its faces together."]}}